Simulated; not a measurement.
{"formula": "Ta4NbW", "space_group": "P4/mmm", "property": "electron–phonon coupling and superconductivity", "method": {"name": "Harmonic phonons and their coupling to the electrons by linear response in r²SCAN, without spin–orbit coupling, and then the isotropic Eliashberg equations, with an assumed μ* of 0.13, the conventional value (arXiv:cond-mat/9604124), which we take at the phonons' root mean square energy", "program": "dft", "known_error": "In our tests on 39 superconductors it gave 0.3 to 5.5 times the measured transition temperature, and typically 1.3 times, on 20 its λ was typically 1.5 times the value inferred from experiment, and a few metals that hardly superconduct, or don't, got transitions of up to 12 K."}, "notes": ["The mesh of phonons stands for a supercell 13 Å wide. The electrons' smearing of 0.4 eV, with which the phonons were calculated, can hide a weak charge-density wave. For the sums over the Fermi surface, the phonons and their coupling were interpolated onto a much denser mesh.", "Spin–orbit coupling is left out, which may matter with Ta and W.", "Our own script gets the gap at 0 K, which is Δ and not 2Δ, from the isotropic transition by Mitrović's fit, the coherence length from that gap, and the penetration depth from λ and the plasma energy, as means over directions for a crystal without defects."], "structure": {"cell": {"a": 3.268, "c": 9.896}, "sites": [["Ta", "2g", 0, 0, 0.3411], ["Ta", "2h", 0.5, 0.5, 0.1662], ["Nb", "1a", 0, 0, 0], ["W", "1d", 0.5, 0.5, 0.5]], "relaxed_in": "r²SCAN", "starting_structure": "a calculated one from the Alexandria database"}, "values": {"electron_phonon_coupling_lambda": 0.78, "lambda_by_the_element_that_moves": {"Ta": 0.55, "Nb": 0.12, "W": 0.11}, "three_lowest_branches_share_of_lambda_percent": 29, "most_strongly_coupled_share_of_the_zone_that_gives_half_of_lambda_percent": 44, "superconducting_temperature_K": 5.3, "superconducting_temperature_at_other_mu_star_K": {"0.10": 6.8, "0.16": 3.9}, "superconducting_temperature_anisotropic_K": 5.5, "superconducting_temperature_by_mcmillans_formula_K": 5.6, "superconducting_temperature_by_allen_and_dynes_formula_K": 5.8, "superconducting_gap_meV": 0.83, "gap_spread_percent": 38, "london_penetration_depth_nm": 37, "coherence_length_nm": 82, "sommerfeld_coefficient_with_phonon_enhancement_mJ_per_K2_per_mol_of_formula_units": 26, "states_of_both_spins_at_fermi_level_per_eV_per_atom": 1.04, "plasma_energy_eV": 7.2, "root_mean_square_fermi_speed_1e6_m_per_s": 0.58, "coupling_weighted_logarithmic_mean_phonon_energy_meV": 13, "coupling_weighted_root_mean_square_phonon_energy_meV": 16, "lambda_times_mean_square_phonon_energy_meV2": 190, "phonon_energy_below_which_half_of_lambda_lies_meV": 14, "highest_phonon_energy_meV": 26}, "ground_state": {"method": "r²SCAN", "program": "dft", "energy_above_hull_meV_per_atom": 11, "magnetic_order": "none"}, "notes_on_the_results": {"notes": ["The anisotropic transition temperature is from equations that let the gap vary over the Fermi surface, and follow the density of states away from the Fermi level. At a quarter of that temperature, the middle 90% of the states at the Fermi level have gaps of 0.65 to 0.98 meV, a spread of 38% of their mean.", "With an eighth of the points on the mesh for the Fermi surface, λ comes out within 1%, and the transition within 0.1 K. The full mesh's density of states is within 3% of the converged one. The phonons' own mesh wasn't refined. At q = (0, 0, 0.5), q = (0.5, 0, 0.5) and q = (0.5, 0.5, 0.5) in the reciprocal axes of the cell that is given, where a distortion would double the primitive cell, the phonons are merely interpolated, so an instability there could be missed."]}, "run_times": {"this_property": ["r²SCAN single point, 2 runs (6 atoms): 6 s (100 k-points) and 14 s (864 k-points) on 4 vCPUs (Intel Xeon).", "r²SCAN relaxation (6 atoms, 384 k-points, 2 steps): 13 s on 4 vCPUs (Intel Xeon).", "r²SCAN DFPT electron–phonon coupling with its ground state, Boltzmann resistivity and Eliashberg equations (6 atoms, 432 k-points, 16-point q-mesh, 8,192-point fine k- and q-mesh): 15 min on 60 vCPUs (Intel Xeon).", "Together these used 15 vCPU-hours."]}}